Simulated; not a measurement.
{"subject": "Diffusion of Ni along the coincidence interface of Ru(0001) with N-terminated TiN(111)", "series": ["Solutes and the host's own atoms diffusing along the coincidence interface of Ru(0001) with N-terminated TiN(111), in which the moving element changes", "Diffusion of Ni along interfaces of Ru (hcp), in which the liner or cap changes"], "method": "Plane-wave PAW r²SCAN, at a cutoff of 510 eV, with no spin–orbit coupling, zero-point energy, tunnelling or entropy. The periodic cell has 187 sites and one defect, 10.8 Å from its images. Its size is fixed, as are the atoms at its second interface, 12.3 Å away through the Ru and 8.9 Å on the other side. The perfect crystal's cell has 96 sites, and meshes that are about as dense. A learned potential proposed the defect's forms and the hops between them, some of several atoms at once, from 4.5 Å into the Ru, where heights are negative, to 1.0 Å beyond the interface. The guest wasn't tried on the sites of the TiN or inside that, where it may lie lower. An optimiser of ours then relaxed on r²SCAN's forces the forms that might be lowest, and the forms and saddles of the lowest routes, aiming at 0.03 eV/Å, on 4 k-points and with a Gaussian smearing of 0.25 eV. It passed by those of the host's hops that the potential, corrected by the case's DFT results, put about 0.3 eV or more under their route's top. Hops in which atoms pass from site to site in a ring round the cell were left out. Each relaxed hop was traced from end to end, in steps that move no atom by more than about 1 Å, so a short one may have no points but its ends and its top. No frequencies were calculated. Each energy is a single point on 27 k-points, with a search for lower electronic states, extrapolated from a smearing of 0.15 eV. There the program solves a few k-points and interpolates to the rest, and the search's trials take a coarser mesh. The other methods are such single points on r²SCAN's deciding structures, on 27 k-points, scaled to their own volume of Ru: PBEsol (480 eV, lengths × 0.9954) and RPBE (480 eV, lengths × 1.0116). Lengths, charges and moments are r²SCAN's. A route is a chain of hops that carries Ni on without end, at least partly along the named direction, and its migration barrier is its highest point over that defect's lowest form. A guest and its vacancy or extra atom travel together, within about half the cell's width, so routes on which they part are left out. Each activation energy counts from the lowest state in its own cell, so where the interface binds the mover it can have a higher one than the crystal and still carry more. An activation energy adds the cost of forming that defect from the lowest state of Ni in the same cell, with the host's atoms taken from or given to the perfect crystal.", "known_errors": "In random cases without a gap, a second search, twice as hard and on another potential, changed the easiest direction's value by 0.03 eV on average (2% of the mean value), and by over 0.1 eV in 4 of 32, and the other direction's by 0.02 eV on average (1% of the mean value), and by over 0.1 eV in 3 of 32. In tests, mostly of metals' grain boundaries, a new search in a cell of about twice the area changed the easiest direction's value by 0.15 eV on average (8% of the mean value), and by over 0.1 eV in 7 of 12, and the other direction's by 0.13 eV on average (6% of the mean value), and by over 0.1 eV in 3 of 11. One ordered boundary or interface at 0 K isn't a real one, which is more disordered and has many routes.", "lab_check": "This sort missed its lab check, of activation energies along wires' interfaces. Differences between liners or caps were off by 0.39 eV, or 128% of their measured size. Real liners and caps are often amorphous, and ours are crystals.", "clean_interface": {"method": "r²SCAN", "surface_cells_of_wire_and_partner": [16, 13], "angle_between_their_shortest_lattice_vectors_deg": 13.9, "wire_strain_percent": 0, "partner_principal_strains_percent": [0.3, 0.3], "wire_thickness_A": 12.3, "partner_thickness_A": 8.9, "wire_atoms_in_a_full_layer": 16, "wire_atoms_added_at_the_interface": 0, "wires_outer_layers": [{"atoms": 16, "spacing_from_the_partners_first_layer_A": 1.81}], "pairs_across_the_interface": {"Ru-N": {"shortest_A": 2.0, "within_2.6_A": {"pairs_per_nm2": 23.7, "mean_A": 2.21}}, "Ru-Ti": {"shortest_A": 2.84, "within_3.67_A": {"pairs_per_nm2": 36.5, "mean_A": 3.27}}}, "work_of_separation_J_m2": 2.63, "work_of_parting_one_layer_within_the_wire_J_m2": 5.77, "found_by": "learned potentials' searches over translations and the number of the wire's atoms, with the lowest forms relaxed in r²SCAN. The orientation and termination were chosen, and the interface was kept sharp."}, "in_the_perfect_crystal": [{"defect": "Ni on a site", "searched": {"PET-MAD": {"starts": 5, "forms": 1}, "r²SCAN": {"forms": 1}}, "forms": [{"form": "A", "Ni": {"neighbours_A": {"Ru": [2.63, 2.63, 2.63, 2.63, 2.63, 2.63, 2.69, 2.69, 2.69, 2.69, 2.7, 2.7]}, "next_atom_beyond_those_A": 3.78, "Voronoi_volume_A3": 13.3, "from_the_nearest_Ru_site_A": 0.0, "Bader_charge_e": 0.02, "moment_muB": -0.0}, "over_the_lowest_form_eV": {"r²SCAN": 0.0}}], "lowest_form_over_the_lowest_state_of_Ni_here_eV": {"r²SCAN": 0.0, "PBEsol": 0.0, "RPBE": 0.0}}, {"defect": "Ni in place of Ru, with one Ru vacancy", "searched": {"PET-MAD": {"starts": 40, "forms": 11, "paths": 31}, "r²SCAN": {"forms": 9, "paths": 3, "further_tops_looked_at": 2}}, "forms": [{"form": "A", "Ni": {"neighbours_A": {"Ru": [2.62, 2.62, 2.62, 2.63, 2.63, 2.66, 2.66, 2.68, 2.68, 2.69, 2.69]}, "next_atom_beyond_those_A": 3.76, "Voronoi_volume_A3": 14.2, "from_the_nearest_Ru_site_A": 0.01, "Bader_charge_e": 0.01, "moment_muB": 0.0}, "emptiest_Ru_site_before_it_was_emptied": {"neighbours_A": {"Ru": [2.64, 2.64, 2.64, 2.64, 2.64, 2.64, 2.7, 2.7, 2.7, 2.7, 2.7, 2.7]}, "next_atom_beyond_those_A": 3.78, "Voronoi_volume_A3": 13.5}, "nearest_atom_to_that_site_now_A": 2.59, "Ni_to_that_A": 2.65, "over_the_lowest_form_eV": {"r²SCAN": 0.0}}, {"form": "B", "Ni": {"neighbours_A": {"Ru": [2.62, 2.62, 2.62, 2.62, 2.63, 2.63, 2.68, 2.68, 2.69, 2.69, 2.72]}, "next_atom_beyond_those_A": 3.77, "Voronoi_volume_A3": 14.2, "from_the_nearest_Ru_site_A": 0.01, "Bader_charge_e": -0.0, "moment_muB": 0.0}, "emptiest_Ru_site_before_it_was_emptied": {"neighbours_A": {"Ru": [2.64, 2.64, 2.64, 2.64, 2.64, 2.64, 2.7, 2.7, 2.7, 2.7, 2.7, 2.7]}, "next_atom_beyond_those_A": 3.78, "Voronoi_volume_A3": 13.5}, "nearest_atom_to_that_site_now_A": 2.61, "Ni_to_that_A": 2.72, "over_the_lowest_form_eV": {"r²SCAN": 0.0}}, {"form": "C", "Ni": {"neighbours_A": {"Ru": [2.63, 2.63, 2.63, 2.63, 2.63, 2.63, 2.69, 2.69, 2.69, 2.69, 2.7, 2.7]}, "next_atom_beyond_those_A": 3.78, "Voronoi_volume_A3": 13.3, "from_the_nearest_Ru_site_A": 0.0, "Bader_charge_e": 0.02, "moment_muB": 0.0}, "emptiest_Ru_site_before_it_was_emptied": {"neighbours_A": {"Ru": [2.64, 2.64, 2.64, 2.64, 2.64, 2.64, 2.7, 2.7, 2.7, 2.7, 2.7, 2.7]}, "next_atom_beyond_those_A": 3.78, "Voronoi_volume_A3": 13.5}, "nearest_atom_to_that_site_now_A": 2.61, "Ni_to_that_A": 4.69, "over_the_lowest_form_eV": {"r²SCAN": 0.07}}], "lowest_form_over_the_lowest_state_of_Ni_here_eV": {"r²SCAN": 2.73, "PBEsol": 2.95, "RPBE": 2.56}, "main_hops": [{"hop": 1, "between_forms": ["B", "B"], "atoms_that_move_A": [["Ni", 2.73]], "Ni_at_the_top": {"neighbours_A": {"Ru": [2.33, 2.41, 2.41, 2.53, 2.8, 2.8, 2.8, 2.8]}, "next_atom_beyond_those_A": 3.47, "Voronoi_volume_A3": 16.4, "Bader_charge_e": 0.1, "moment_muB": -0.0}, "top_over_its_two_ends_eV": {"r²SCAN": [1.58, 1.58]}, "top_over_the_lowest_form_eV": {"r²SCAN": 1.58}}, {"hop": 2, "between_forms": ["B", "B"], "atoms_that_move_A": [["Ru", 2.66]], "Ru_at_the_top": {"neighbours_A": {"Ni": [2.38], "Ru": [2.45, 2.45, 2.56, 2.76, 2.76, 2.76, 2.77]}, "next_atom_beyond_those_A": 3.42, "Voronoi_volume_A3": 16.6, "Bader_charge_e": 0.07, "moment_muB": 0.35}, "top_over_its_two_ends_eV": {"r²SCAN": [2.06, 2.06]}, "top_over_the_lowest_form_eV": {"r²SCAN": 2.06}}, {"hop": 3, "between_forms": ["A", "B"], "atoms_that_move_A": [["Ru", 2.56]], "Ru_at_the_top": {"neighbours_A": {"Ru": [2.42, 2.46, 2.49], "Ni": [2.44]}, "next_atom_beyond_those_A": 2.86, "Voronoi_volume_A3": 17.2, "Bader_charge_e": 0.09, "moment_muB": 0.91}, "top_over_its_two_ends_eV": {"r²SCAN": [2.08, 2.08]}, "top_over_the_lowest_form_eV": {"r²SCAN": 2.08}}], "lowest_route_in_any_direction": {"hops_in_a_repeat": 5, "repeat_A": 2.7, "highest_hop": 3, "migration_barrier_eV": {"r²SCAN": 2.08, "PBEsol": 2.16, "RPBE": 1.96}}}, {"defect": "Ni as an interstitial, or on a site beside an interstitial Ru atom", "not_calculated": "The learned potential put this defect's forms, and any routes that it found, over 1 eV above another's."}], "at_the_interface": [{"defect": "Ni on a site", "searched": {"PET-MAD": {"starts": 28, "forms": 12}, "r²SCAN": {"forms": 4}}, "forms": [{"form": "A", "Ni": {"height_A": -0.88, "neighbours_A": {"N": [1.98]}, "next_atom_beyond_those_A": 2.58, "Voronoi_volume_A3": 12.5, "from_the_nearest_Ru_site_A": 0.06, "Bader_charge_e": 0.24, "moment_muB": -0.0}, "over_the_lowest_form_eV": {"r²SCAN": 0.0}}, {"form": "B", "Ni": {"height_A": -0.87, "neighbours_A": {"N": [2.21, 2.33, 2.89], "Ru": [2.57, 2.57, 2.64, 2.66, 2.68, 2.69, 2.74, 2.76, 2.85], "Ti": [2.93]}, "next_atom_beyond_those_A": 3.4, "Voronoi_volume_A3": 12.6, "from_the_nearest_Ru_site_A": 0.1, "Bader_charge_e": 0.28, "moment_muB": -0.0}, "over_the_lowest_form_eV": {"r²SCAN": 0.05}}], "lowest_form_over_the_lowest_state_of_Ni_here_eV": {"r²SCAN": 0.0, "PBEsol": 0.0, "RPBE": 0.0}}, {"defect": "Ni in place of Ru, with one Ru vacancy", "searched": {"PET-MAD": {"starts": 288, "forms": 271, "paths": 326}, "r²SCAN": {"forms": 20, "paths": 12, "further_tops_looked_at": 5}}, "forms": [{"form": "A", "Ni": {"height_A": -0.87, "neighbours_A": {"N": [1.96]}, "next_atom_beyond_those_A": 2.57, "Voronoi_volume_A3": 13.1, "from_the_nearest_Ru_site_A": 0.14, "Bader_charge_e": 0.25, "moment_muB": -0.0}, "emptiest_Ru_site_before_it_was_emptied": {"height_A": -0.82, "neighbours_A": {"N": [2.2, 2.25]}, "next_atom_beyond_those_A": 2.6, "Voronoi_volume_A3": 12.6}, "nearest_atom_to_that_site_now_A": 2.27, "Ni_to_that_A": 2.86, "over_the_lowest_form_eV": {"r²SCAN": 0.0}}, {"form": "B", "Ni": {"height_A": -0.88, "neighbours_A": {"N": [1.9]}, "next_atom_beyond_those_A": 2.55, "Voronoi_volume_A3": 13.3, "from_the_nearest_Ru_site_A": 0.06, "Bader_charge_e": 0.24, "moment_muB": 0.0}, "emptiest_Ru_site_before_it_was_emptied": {"height_A": -0.82, "neighbours_A": {"N": [2.2, 2.25]}, "next_atom_beyond_those_A": 2.6, "Voronoi_volume_A3": 12.6}, "nearest_atom_to_that_site_now_A": 2.27, "Ni_to_that_A": 2.67, "over_the_lowest_form_eV": {"r²SCAN": 0.03}}, {"form": "C", "Ni": {"height_A": -0.87, "neighbours_A": {"N": [2.0]}, "next_atom_beyond_those_A": 2.57, "Voronoi_volume_A3": 12.5, "from_the_nearest_Ru_site_A": 0.06, "Bader_charge_e": 0.25, "moment_muB": -0.0}, "emptiest_Ru_site_before_it_was_emptied": {"height_A": -0.82, "neighbours_A": {"N": [2.2, 2.25]}, "next_atom_beyond_those_A": 2.6, "Voronoi_volume_A3": 12.6}, "nearest_atom_to_that_site_now_A": 2.29, "Ni_to_that_A": 4.69, "over_the_lowest_form_eV": {"r²SCAN": 0.04}}, {"form": "D", "Ni": {"height_A": -0.88, "neighbours_A": {"N": [1.95]}, "next_atom_beyond_those_A": 2.57, "Voronoi_volume_A3": 13.3, "from_the_nearest_Ru_site_A": 0.08, "Bader_charge_e": 0.25, "moment_muB": -0.0}, "emptiest_Ru_site_before_it_was_emptied": {"height_A": -0.88, "neighbours_A": {"N": [2.43, 2.43, 2.43], "Ru": [2.6, 2.6, 2.6, 2.66, 2.66, 2.66, 2.74, 2.74, 2.74], "Ti": [2.84]}, "next_atom_beyond_those_A": 3.78, "Voronoi_volume_A3": 12.4}, "nearest_atom_to_that_site_now_A": 2.43, "Ni_to_that_A": 2.59, "over_the_lowest_form_eV": {"r²SCAN": 0.33}}, {"form": "E", "Ni": {"height_A": -0.9, "neighbours_A": {"N": [1.96]}, "next_atom_beyond_those_A": 2.56, "Voronoi_volume_A3": 13.1, "from_the_nearest_Ru_site_A": 0.06, "Bader_charge_e": 0.23, "moment_muB": -0.0}, "emptiest_Ru_site_before_it_was_emptied": {"height_A": -0.91, "neighbours_A": {"N": [2.09]}, "next_atom_beyond_those_A": 2.56, "Voronoi_volume_A3": 12.6}, "nearest_atom_to_that_site_now_A": 2.09, "Ni_to_that_A": 2.71, "over_the_lowest_form_eV": {"r²SCAN": 0.43}}, {"form": "F", "Ni": {"height_A": -0.9, "neighbours_A": {"N": [1.95]}, "next_atom_beyond_those_A": 2.53, "Voronoi_volume_A3": 13.1, "from_the_nearest_Ru_site_A": 0.1, "Bader_charge_e": 0.25, "moment_muB": 0.0}, "emptiest_Ru_site_before_it_was_emptied": {"height_A": -0.93, "neighbours_A": {"N": [2.1]}, "next_atom_beyond_those_A": 2.55, "Voronoi_volume_A3": 12.7}, "nearest_atom_to_that_site_now_A": 2.09, "Ni_to_that_A": 2.73, "over_the_lowest_form_eV": {"r²SCAN": 0.5}}], "lowest_form_over_the_lowest_state_of_Ni_here_eV": {"r²SCAN": 0.68, "PBEsol": 1.0, "RPBE": 0.55}, "main_hops": [{"hop": 1, "between_forms": ["F", "E"], "atoms_that_move_A": [["Ni", 2.73]], "Ni_at_the_top": {"height_A": -0.73, "neighbours_A": {"N": [1.9]}, "next_atom_beyond_those_A": 2.41, "Voronoi_volume_A3": 14.6, "Bader_charge_e": 0.42, "moment_muB": 0.59}, "top_over_its_two_ends_eV": {"r²SCAN": [1.01, 1.09]}, "top_over_the_lowest_form_eV": {"r²SCAN": 1.52}}, {"hop": 2, "between_forms": ["one that isn't listed", "one that isn't listed"], "atoms_that_move_A": [["Ru", 2.66]], "Ru_at_the_top": {"height_A": -0.94, "neighbours_A": {"N": [1.96]}, "next_atom_beyond_those_A": 2.4, "Voronoi_volume_A3": 15.7, "Bader_charge_e": 0.37, "moment_muB": 1.28}, "top_over_the_lowest_form_eV": {"r²SCAN": 2.25}}, {"hop": 3, "between_forms": ["D", "E"], "atoms_that_move_A": [["Ru", 2.73]], "Ru_at_the_top": {"height_A": -0.59, "neighbours_A": {"N": [2.02, 2.15]}, "next_atom_beyond_those_A": 2.4, "Voronoi_volume_A3": 14.9, "Bader_charge_e": 0.56, "moment_muB": 1.23}, "top_over_its_two_ends_eV": {"r²SCAN": [1.96, 1.86]}, "top_over_the_lowest_form_eV": {"r²SCAN": 2.29}}], "lowest_route_along_[2-1-10]": {"hops_in_a_repeat": 16, "repeat_A": {"[2-1-10]": 5.41, "[01-10]": 9.37}, "highest_hop": 3, "migration_barrier_eV": {"r²SCAN": 2.29, "PBEsol": 2.59, "RPBE": 2.26}}, "lowest_route_along_[01-10]": {"hops_in_a_repeat": 16, "repeat_A": {"[2-1-10]": 5.41, "[01-10]": 9.37}, "highest_hop": 3, "migration_barrier_eV": {"r²SCAN": 2.29, "PBEsol": 2.59, "RPBE": 2.26}}}, {"defect": "Ni as an interstitial, or on a site beside an interstitial Ru atom", "not_calculated": "The learned potential put this defect's forms, and any routes that it found, over 1 eV above another's."}], "result": {"in the perfect crystal": {"carried_in_r²SCAN_by": "Ni in place of Ru, with one Ru vacancy", "activation_energy_eV": {"r²SCAN": 4.82, "PBEsol": 5.11, "RPBE": 4.52}}, "along [2-1-10]": {"carried_in_r²SCAN_by": "Ni in place of Ru, with one Ru vacancy", "activation_energy_eV": {"r²SCAN": 2.97, "PBEsol": 3.59, "RPBE": 2.81}}, "along [01-10]": {"carried_in_r²SCAN_by": "Ni in place of Ru, with one Ru vacancy", "activation_energy_eV": {"r²SCAN": 2.97, "PBEsol": 3.59, "RPBE": 2.81}}, "segregation_energy_eV_negative_if_bound": {"r²SCAN": -0.52, "PBEsol": -0.52, "RPBE": -0.47}, "easiest_top_over_the_lowest_state_in_the_perfect_crystal_eV": {"r²SCAN": 2.45, "PBEsol": 3.07, "RPBE": 2.34}, "easiest_direction_less_the_perfect_crystal_eV": {"r²SCAN": -1.85, "PBEsol": -1.52, "RPBE": -1.7}, "agreement": "The methods agree on the sign. In r²SCAN, PBEsol and RPBE the activation energy is lower along the interface. They span 0.33 eV, or 18% of the largest.", "with_the_segregation_energy_counted": {"about": "That difference plus the segregation energy is the change in the activation energy of the flux of Ni, while it's dilute and in equilibrium with the perfect crystal. A strongly bound one soon fills its sites, and then gains less.", "easiest_direction_less_the_perfect_crystal_eV": {"r²SCAN": -2.37, "PBEsol": -2.05, "RPBE": -2.17}, "agreement": "The methods agree on the sign. In r²SCAN, PBEsol and RPBE that flux has a lower activation energy along the interface. They span 0.32 eV, or 14% of the largest."}, "log10_rates": {"about": "The common logarithm of (kT/h) exp(−E/kT), per second, with that activation energy as E. The prefactor is assumed, and entropies and correlation are left out, so it may be off by a few powers of ten.", "at_100_C": {"easiest direction": {"r²SCAN": -27.2, "PBEsol": -35.6, "RPBE": -25.1, "spread": 10.5}, "perfect crystal": {"r²SCAN": -52.2, "PBEsol": -56.1, "RPBE": -48.2, "spread": 7.9}}, "at_400_C": {"easiest direction": {"r²SCAN": -9.1, "PBEsol": -13.7, "RPBE": -7.9, "spread": 5.8}, "perfect crystal": {"r²SCAN": -22.9, "PBEsol": -25.1, "RPBE": -20.7, "spread": 4.4}}}}, "structures": {"of": "Ni in place of Ru, with one Ru vacancy, at the interface, relaxed in r²SCAN", "cell_A": [[10.8172, 0.0, 0.0], [-5.4086, 9.368, 0.0], [0.0, 0.0, 21.232]], "interface_at_z_A": 10.62, "symbols": "Ti Ti Ti Ti Ti Ti Ti Ti Ti Ti Ti Ti Ti N N N N N N N N N N N N N Ru Ru Ru Ru Ru Ru Ru Ru Ru Ru Ru Ru Ru Ru Ru Ru N N N N N N N N N N N N N Ti Ti Ti Ti Ti Ti Ti Ti Ti Ti Ti Ti Ti N N N N N N N N N N N N N Ti Ti Ti Ti Ti Ti Ti Ti Ti Ti Ti Ti Ti N N N N N N N N N N N N N Ru Ru Ru Ru Ru Ru Ru Ru Ru Ru Ru Ru Ru Ru Ru Ru Ru Ru Ru Ru Ru Ru Ru Ru Ru Ru Ru Ru Ru Ru Ru Ru Ru Ru Ru Ru Ru Ru Ru Ru Ru Ru Ru Ru Ru Ru Ru Ru Ru Ru Ru Ru Ru Ru Ru Ru Ru Ru Ru Ru Ru Ru Ru Ru Ru Ru Ru Ru Ru Ru Ru Ru Ru Ru Ru Ru Ru Ru Ni", "lowest_form_A": [[7.05, 2.64, 17.57], [9.14, 0.45, 17.53], [-0.86, 3.33, 17.61], [5.87, 7.68, 17.61], [1.25, 1.21, 17.66], [2.05, 4.12, 17.53], [-2.89, 5.52, 17.57], [-2.04, 8.42, 17.53], [4.15, 1.97, 17.61], [5.0, 4.84, 17.57], [-0.01, 6.27, 17.53], [0.85, 9.13, 17.53], [2.9, 6.96, 17.53], [8.69, 2.13, 18.5], [5.36, 9.35, 18.65], [0.83, 2.95, 18.65], [-3.27, 7.19, 18.5], [2.96, 0.7, 18.65], [3.74, 3.67, 18.5], [-1.24, 5.04, 18.5], [-0.4, 7.94, 18.65], [5.81, 1.44, 18.5], [6.66, 4.33, 18.43], [1.65, 5.78, 18.65], [2.5, 8.64, 18.65], [4.58, 6.51, 18.5], [-4.25, 8.99, 20.37], [-0.08, 2.08, 20.37], [-1.44, 4.42, 20.41], [-2.9, 6.71, 20.42], [-1.46, 8.97, 20.31], [2.67, 1.92, 20.37], [1.29, 4.35, 20.31], [-0.12, 6.71, 20.39], [1.29, 9.0, 20.39], [5.38, 1.93, 20.41], [3.97, 4.24, 20.42], [2.57, 6.64, 20.39], [3.92, 9.04, 20.31], [8.09, 2.05, 20.42], [6.66, 4.33, 20.43], [5.22, 6.63, 20.41], [-3.39, 7.26, 11.6], [-1.27, 5.09, 11.47], [-0.43, 7.93, 11.49], [0.82, 2.92, 11.62], [1.61, 5.79, 11.44], [2.46, 8.63, 11.41], [2.88, 0.7, 11.64], [3.68, 3.61, 11.55], [4.5, 6.49, 11.5], [10.75, 0.04, 11.63], [5.76, 1.43, 11.47], [6.64, 4.41, 11.35], [8.7, 2.18, 11.5], [6.16, 6.04, 12.5], [8.26, 3.88, 12.44], [-1.71, 6.77, 12.53], [-0.46, 1.74, 12.5], [0.38, 4.61, 12.56], [1.22, 7.45, 12.58], [-3.82, 8.92, 12.52], [2.47, 2.39, 12.51], [3.26, 5.28, 12.56], [4.08, 8.19, 12.53], [4.56, 0.23, 12.55], [5.41, 3.11, 12.4], [7.46, 0.98, 12.45], [-2.94, 5.53, 13.82], [-0.87, 3.38, 13.83], [-0.03, 6.26, 13.83], [1.22, 1.22, 13.89], [2.04, 4.1, 13.85], [2.89, 6.98, 13.82], [-2.1, 8.42, 13.87], [4.14, 1.94, 13.84], [4.97, 4.82, 13.8], [5.79, 7.7, 13.86], [0.81, 9.15, 13.81], [7.04, 2.66, 13.78], [9.11, 0.49, 13.83], [6.63, 4.34, 14.99], [8.71, 2.17, 15.02], [-1.25, 5.05, 15.04], [5.39, 9.38, 15.07], [0.82, 2.9, 15.07], [1.65, 5.8, 15.04], [-3.34, 7.22, 15.05], [2.9, 0.74, 15.07], [3.73, 3.62, 15.03], [4.53, 6.52, 15.04], [-0.42, 7.92, 15.04], [5.8, 1.44, 15.02], [2.45, 8.66, 15.02], [8.31, 3.85, 16.2], [-0.42, 1.7, 16.28], [0.4, 4.58, 16.26], [-3.76, 8.91, 16.28], [2.48, 2.4, 16.28], [3.31, 5.29, 16.24], [-1.68, 6.74, 16.24], [4.57, 0.25, 16.25], [5.39, 3.13, 16.2], [6.22, 6.02, 16.21], [1.24, 7.46, 16.26], [7.48, 0.97, 16.23], [4.14, 8.18, 16.25], [-0.1, 0.44, 1.21], [-1.43, 2.78, 1.24], [-2.8, 5.11, 1.25], [-4.16, 7.46, 1.24], [2.6, 0.42, 1.21], [1.27, 2.76, 1.22], [-0.08, 5.1, 1.23], [-1.45, 7.45, 1.22], [5.31, 0.41, 1.22], [3.96, 2.75, 1.24], [2.61, 5.1, 1.22], [1.26, 7.45, 1.21], [8.02, 0.43, 1.22], [6.67, 2.77, 1.26], [5.32, 5.1, 1.25], [3.96, 7.46, 1.23], [3.97, 9.01, 3.35], [8.04, 1.99, 3.37], [6.68, 4.32, 3.37], [5.32, 6.66, 3.36], [-4.14, 9.01, 3.36], [-0.08, 1.98, 3.37], [-1.43, 4.33, 3.38], [-2.79, 6.66, 3.36], [-1.43, 9.0, 3.35], [2.63, 1.98, 3.36], [1.28, 4.32, 3.35], [-0.08, 6.67, 3.35], [1.28, 9.01, 3.36], [5.34, 1.98, 3.37], [3.98, 4.32, 3.38], [2.63, 6.66, 3.36], [8.05, 0.41, 5.53], [6.7, 2.76, 5.53], [5.36, 5.1, 5.53], [4.0, 7.44, 5.52], [-0.06, 0.41, 5.5], [-1.42, 2.76, 5.52], [-2.77, 5.1, 5.53], [-4.11, 7.45, 5.51], [2.64, 0.43, 5.5], [1.28, 2.76, 5.51], [-0.06, 5.1, 5.54], [-1.41, 7.44, 5.52], [5.35, 0.42, 5.53], [3.99, 2.76, 5.51], [2.64, 5.11, 5.53], [1.29, 7.44, 5.52], [4.0, 9.0, 7.63], [8.02, 1.96, 7.67], [6.7, 4.28, 7.69], [5.37, 6.65, 7.65], [-4.1, 9.0, 7.61], [-0.05, 1.96, 7.61], [-1.42, 4.32, 7.68], [-2.75, 6.64, 7.64], [-1.41, 9.01, 7.61], [2.65, 1.98, 7.61], [1.3, 4.32, 7.63], [-0.04, 6.66, 7.66], [1.3, 9.02, 7.66], [5.39, 1.99, 7.65], [4.03, 4.32, 7.66], [2.65, 6.68, 7.67], [5.39, 5.17, 9.8], [4.08, 7.39, 9.7], [-0.03, 0.35, 9.66], [-1.45, 2.64, 9.68], [-2.69, 5.08, 9.81], [-3.99, 7.45, 9.69], [2.69, 0.48, 9.66], [1.23, 2.75, 9.66], [-0.06, 5.08, 9.74], [-1.32, 7.51, 9.68], [5.37, 0.48, 9.73], [3.93, 2.83, 9.72], [2.64, 5.13, 9.71], [1.32, 7.44, 9.77], [8.08, 0.28, 9.74]], "top_of_the_easiest_route_A": [[7.05, 2.64, 17.57], [9.14, 0.45, 17.53], [-0.86, 3.33, 17.61], [5.87, 7.68, 17.61], [1.25, 1.21, 17.66], [2.05, 4.12, 17.53], [-2.89, 5.52, 17.57], [-2.04, 8.42, 17.53], [4.15, 1.97, 17.61], [5.0, 4.84, 17.57], [-0.01, 6.27, 17.53], [0.85, 9.13, 17.53], [2.9, 6.96, 17.53], [8.69, 2.13, 18.5], [5.36, 9.35, 18.65], [0.83, 2.95, 18.65], [-3.27, 7.19, 18.5], [2.96, 0.7, 18.65], [3.74, 3.67, 18.5], [-1.24, 5.04, 18.5], [-0.4, 7.94, 18.65], [5.81, 1.44, 18.5], [6.66, 4.33, 18.43], [1.65, 5.78, 18.65], [2.5, 8.64, 18.65], [4.58, 6.51, 18.5], [-4.25, 8.99, 20.37], [-0.08, 2.08, 20.37], [-1.44, 4.42, 20.41], [-2.9, 6.71, 20.42], [-1.46, 8.97, 20.31], [2.67, 1.92, 20.37], [1.29, 4.35, 20.31], [-0.12, 6.71, 20.39], [1.29, 9.0, 20.39], [5.38, 1.93, 20.41], [3.97, 4.24, 20.42], [2.57, 6.64, 20.39], [3.92, 9.04, 20.31], [8.09, 2.05, 20.42], [6.66, 4.33, 20.43], [5.22, 6.63, 20.41], [-3.3, 7.24, 11.54], [-1.25, 5.07, 11.5], [-0.45, 7.89, 11.5], [0.86, 2.89, 11.64], [1.65, 5.74, 11.47], [2.51, 8.63, 11.29], [2.93, 0.69, 11.6], [3.73, 3.57, 11.59], [4.54, 6.46, 11.47], [10.8, 0.02, 11.61], [5.83, 1.44, 11.46], [6.65, 4.31, 11.29], [8.78, 2.2, 11.55], [6.22, 6.04, 12.49], [8.35, 3.89, 12.51], [-1.67, 6.76, 12.58], [-0.41, 1.7, 12.51], [0.42, 4.57, 12.56], [1.26, 7.4, 12.52], [-3.78, 8.9, 12.51], [2.51, 2.37, 12.52], [3.3, 5.25, 12.53], [4.12, 8.16, 12.53], [4.63, 0.26, 12.5], [5.43, 3.12, 12.49], [7.52, 0.97, 12.42], [-2.92, 5.52, 13.81], [-0.84, 3.36, 13.85], [0.01, 6.25, 13.83], [1.25, 1.2, 13.89], [2.08, 4.08, 13.86], [2.91, 6.96, 13.8], [-2.07, 8.42, 13.86], [4.17, 1.92, 13.84], [5.01, 4.81, 13.8], [5.82, 7.68, 13.82], [0.85, 9.13, 13.78], [7.08, 2.65, 13.8], [9.14, 0.47, 13.82], [6.66, 4.33, 15.0], [8.73, 2.15, 15.03], [-1.23, 5.05, 15.04], [5.42, 9.36, 15.07], [0.83, 2.88, 15.08], [1.67, 5.8, 15.03], [-3.33, 7.2, 15.04], [2.93, 0.71, 15.07], [3.75, 3.6, 15.04], [4.56, 6.5, 15.02], [-0.39, 7.92, 15.04], [5.83, 1.42, 15.02], [2.47, 8.65, 15.01], [8.33, 3.84, 16.21], [-0.41, 1.68, 16.28], [0.42, 4.57, 16.25], [-3.75, 8.9, 16.28], [2.49, 2.4, 16.28], [3.33, 5.29, 16.24], [-1.66, 6.74, 16.24], [4.58, 0.24, 16.25], [5.41, 3.12, 16.21], [6.24, 6.01, 16.21], [1.25, 7.45, 16.26], [7.5, 0.96, 16.23], [4.16, 8.17, 16.24], [-0.11, 0.44, 1.21], [-1.44, 2.78, 1.24], [-2.81, 5.12, 1.25], [-4.17, 7.47, 1.24], [2.6, 0.42, 1.22], [1.26, 2.77, 1.22], [-0.09, 5.11, 1.23], [-1.46, 7.46, 1.21], [5.29, 0.42, 1.23], [3.95, 2.75, 1.24], [2.6, 5.11, 1.22], [1.25, 7.46, 1.22], [8.01, 0.44, 1.22], [6.66, 2.78, 1.25], [5.3, 5.11, 1.25], [3.95, 7.47, 1.22], [3.95, 9.02, 3.35], [8.01, 2.0, 3.37], [6.66, 4.33, 3.37], [5.3, 6.67, 3.36], [-4.16, 9.02, 3.36], [-0.1, 2.0, 3.38], [-1.46, 4.35, 3.37], [-2.81, 6.68, 3.36], [-1.46, 9.01, 3.37], [2.6, 1.99, 3.38], [1.25, 4.34, 3.37], [-0.11, 6.68, 3.37], [1.25, 9.02, 3.36], [5.32, 1.99, 3.37], [3.95, 4.33, 3.36], [2.6, 6.68, 3.36], [8.02, 0.44, 5.5], [6.64, 2.78, 5.54], [5.31, 5.12, 5.51], [3.95, 7.46, 5.52], [-0.1, 0.43, 5.5], [-1.46, 2.78, 5.51], [-2.82, 5.11, 5.52], [-4.16, 7.47, 5.5], [2.62, 0.43, 5.52], [1.24, 2.78, 5.52], [-0.11, 5.13, 5.55], [-1.45, 7.46, 5.55], [5.3, 0.44, 5.55], [3.95, 2.78, 5.51], [2.59, 5.14, 5.53], [1.24, 7.47, 5.55], [3.96, 9.03, 7.6], [7.97, 1.99, 7.66], [6.64, 4.32, 7.68], [5.3, 6.68, 7.65], [-4.15, 9.02, 7.59], [-0.11, 2.0, 7.6], [-1.47, 4.35, 7.66], [-2.84, 6.64, 7.64], [-1.41, 9.02, 7.69], [2.6, 2.01, 7.62], [1.24, 4.34, 7.63], [-0.08, 6.71, 7.73], [1.26, 9.04, 7.6], [5.29, 1.97, 7.7], [3.97, 4.37, 7.63], [2.56, 6.72, 7.67], [6.54, 2.57, 9.88], [5.26, 5.22, 9.8], [3.98, 7.48, 9.75], [-0.03, 0.39, 9.64], [-1.48, 2.7, 9.68], [-2.8, 5.03, 9.78], [-4.11, 7.49, 9.68], [2.62, 0.49, 9.66], [1.18, 2.78, 9.67], [-0.17, 5.06, 9.75], [-1.56, 7.38, 9.78], [6.18, -0.82, 10.02], [3.85, 2.94, 9.68], [2.51, 5.17, 9.71], [8.18, 0.45, 9.67]]}, "run_times": ["search for forms and paths on the learned potential PET-MAD, 14 runs (95 to 187 atoms): 1 to 3,339 s each on 8 vCPUs (AMD EPYC, AMD EPYC 9755, Intel Xeon).", "search for forms and paths on the learned potential PET-MAD, 2 runs (186 to 188 atoms): 8,735 to 16,102 s each on 16 vCPUs (AMD EPYC 9755).", "force constants on the learned potential PET-MAD, from which DFT's optimiser starts, 15 runs (186 to 187 atoms): 76 to 323 s each on 8 vCPUs (AMD EPYC 9755).", "r²SCAN relaxations of forms, paths and saddles in the DFT code, 16 runs (186 to 187 atoms): 72 to 247 s each on one H100.", "r²SCAN single point, with a search for lower electronic states, in the DFT code, 18 runs (95 to 187 atoms): 27 to 84 s each on one H100.", "PBEsol stresses of the perfect crystal, for its lattice, in the DFT code (2 atoms): 13 s on 16 vCPUs (AMD EPYC).", "PBEsol single point, with a search for lower electronic states, in the DFT code, 11 runs (95 to 187 atoms): 20 to 42 s each on one H100.", "RPBE stresses of the perfect crystal, for its lattice, in the DFT code (2 atoms): 13 s on 16 vCPUs (AMD EPYC).", "RPBE single point, with a search for lower electronic states, in the DFT code, 11 runs (95 to 187 atoms): 22 to 50 s each on one H100.", "r²SCAN single point, with a search for lower electronic states, in the DFT code (187 atoms): 47 s on one H200.", "PBEsol single point, with a search for lower electronic states, in the DFT code (187 atoms): 29 s on one H200.", "RPBE single point, with a search for lower electronic states, in the DFT code (187 atoms): 29 s on one H200.", "r²SCAN relaxations of forms, paths and saddles in the DFT code, 12 runs (95 to 96 atoms): 646 to 2,681 s each on 8 vCPUs (AMD EPYC 9755).", "r²SCAN single point, with a search for lower electronic states, in the DFT code (96 atoms): 584 s on 8 vCPUs (AMD EPYC).", "PBEsol single point, with a search for lower electronic states, in the DFT code (96 atoms): 355 s on 8 vCPUs (AMD EPYC).", "RPBE single point, with a search for lower electronic states, in the DFT code (96 atoms): 338 s on 8 vCPUs (AMD EPYC)."]}